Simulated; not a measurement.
{"formula": "RuB2", "space_group": "Pmmn", "property": "electric field gradients and quadrupole couplings", "method": {"name": "r²SCAN", "program": "dft", "known_error": "In our tests on 74 crystals, 83 quadrupole couplings of various elements lay typically 10% from the measured ones, and within 25% four times in five, though small ones can be far off."}, "notes": ["The gradients are for atoms at rest. Vzz is the tensor's principal value of largest size. A coupling is the size of eQVzz/h, for the isotope's tabulated quadrupole moment Q (Stone, IAEA, INDC(NDS)-0833, 2021)."], "caution": "Some of these results are doubtful; see the notes after them.", "values": {"sites": {"Ru": {"Vzz_1e21_V_per_m2": 2.33, "asymmetry": 0.6, "isotope": "101Ru", "quadrupole_coupling_size_MHz": 25.9, "highest_NQR_line_MHz": 7.31}, "B": {"Vzz_1e21_V_per_m2": -0.62, "asymmetry": 0.7, "Vzz_axis": "at 63° to its shortest bond (to B)", "isotope": "11B", "quadrupole_coupling_size_MHz": 0.611, "highest_NQR_line_MHz": 0.33}}}, "structure": {"origin_choice": 2, "cell": {"a": 2.867, "b": 4.644, "c": 4.038}, "sites": [["Ru", "2a", 0.25, 0.25, 0.1532], ["B", "4e", 0.25, 0.054, 0.6374]], "relaxed_in": "r²SCAN", "starting_structure": "a measured one from the Crystallography Open Database"}, "ground_state": {"method": "r²SCAN", "program": "dft", "energy_above_hull_meV_per_atom": 0, "magnetic_order": "none"}, "notes_on_the_results": {"notes": ["By Löwdin's projections, B's p orbital along the axis of Vzz holds 0.92 electrons, and the two across it 0.76 each on average. These counts move charge from anions to cations, so they compare only between sites with like neighbours, and to about 0.03 electron. So small an imbalance says little about the gradient.", "At Ru, a coarser mesh of k-points may change the gradient by up to a quarter, or by 0.04 × 10²¹ V/m² where it is small.", "The remaining notes are on the crystal's structure and ground state.", "Learned potentials relaxed some other structures of this formula and put them higher, and DFT didn't calculate them, so one may still be lower."]}, "run_times": {"this_property": ["r²SCAN single point with electric field gradients (6 atoms, 7,280 k-points): 6 s on 16 vCPUs (AMD EPYC).", "r²SCAN single point with electric field gradients (6 atoms, 3,456 k-points): 10 s on 4 vCPUs (AMD EPYC).", "r²SCAN single point (6 atoms, 1,584 k-points): 7 s on 4 vCPUs (AMD EPYC).", "Together these used 2.7 vCPU-minutes."]}}